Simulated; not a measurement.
{"formula": "CsCo2RhCl8", "space_group": "R-3", "property": "refractive index and optical absorption", "method": {"name": "r²SCAN+U+rVV10 by independent particles, moved to HSE06's gap, without excitons, local fields, phonons or spin–orbit coupling", "program": "dft", "known_error": "We have no test on magnets, and in our tests on 54 other crystals with direct gaps over 1.2 eV, it missed the refractive index measured below the gap by 3% on average."}, "notes": ["In a magnet one shift for all transitions is crude, and those within an ion's own shell, which colour many such crystals, are missing.", "The onsets share the error of HSE06's gap. In our tests on 44 magnetic insulators of 3d metals, HSE06 missed the measured gap, mostly an edge of absorption, by 0.7 eV on average, and was usually too wide.", "Coordinates of k are in the reciprocal axes of the conventional cell.", "The remaining notes are on the crystal's structure and ground state.", "In our tests on five chlorides and bromides, the gap in r²SCAN with a U was up to 1.5 eV too narrow.", "r²SCAN+U+rVV10 can choose the wrong magnetic order, or give one to a crystal that really has none."], "caution": "The crystal's structure or ground state is in some doubt; see the notes after the results.", "values": {"refractive_index_at_long_wavelengths": 1.96, "electronic_permittivity": 3.84, "refractive_index_at_589_nm": 2.05, "birefringence_at_long_wavelengths": 0.001, "birefringence_at_589_nm": 0.001, "abbe_number": 13, "onset_of_direct_absorption_at_1_per_μm_eV": 3.08, "onset_above_band_gap_eV": 0.07, "onset_of_direct_absorption_at_10_per_μm_eV": 3.31, "direct_absorption_at_589_nm_per_μm": 0, "efficiency_of_an_ideal_solar_cell_0.5_μm_thick_by_direct_absorption_percent": 3.5}, "structure": {"cell": {"a": 6.141, "c": 27.09}, "sites": [["Cs", "3a", 0, 0, 0], ["Co", "6c", 0, 0, 0.2383], ["Rh", "3b", 0, 0, 0.5], ["Cl", "6c", 0, 0, 0.3198], ["Cl", "18f", 0.0248, 0.3233, 0.5502]], "relaxed_in": "r²SCAN+U+rVV10 (U = 2.3 eV on Co)", "starting_structure": "a calculated one from the Alexandria database"}, "ground_state": {"method": "r²SCAN+U+rVV10", "program": "dft", "energy_above_hull_meV_per_atom": 65, "magnetic_order": "ferromagnetic", "kind_of_order_is_decided_in_this_method": false}, "notes_on_the_results": {"notes": ["Every transition is moved up by 1.14 eV, which makes the least direct gap 3.08 eV, as in HSE06. The band gap in HSE06 is 3.01 eV, and without phonons nothing is absorbed between the two.", "The transition across r²SCAN+U+rVV10's least direct gap, at a point near k = (0.57, −0.43, 0.75), is weak: its Kane energy 2|p|²/m is 0.03 eV, as a mean over polarisations (0.04 across c and 0.00 along c). The first transition at that point whose mean Kane energy is 1 eV or more lies 2.33 eV higher.", "The polarisations' onsets lie close together: their spread, from where one reaches 1 per μm to where all do, is 0.07 eV.", "Up to 10 eV, the mean ε₂, smoothed by 0.1 eV, has 6 peaks, of which the lowest in energy and the most prominent are 1.8 at 3.5 eV, 2.6 at 5.0 eV, 2.5 at 5.8 eV and 3.0 at 6.7 eV.", "Sunlight (AM1.5G) offers 1.8 mA/cm² above the band gap of 3.01 eV, of which a film 500 nm thick on a mirror, with no reflection at its front, absorbs 1.4 by direct transitions. With only the radiative loss of a perfect absorber with that gap, a film's efficiency would be 3.5%.", "The remaining notes are on the crystal's structure and ground state.", "The magnetic order is undecided, since the lowest states are too close to rank with confidence."]}, "run_times": {"this_property": ["HSE06 single point with band energies (12 atoms, 32 k-points, bands at 2 k-points, spin-polarised): 84 s on 16 vCPUs (Intel Xeon).", "r²SCAN+U+rVV10 single point with independent-particle optics (12 atoms, 200 k-points, 131 bands, k·p interpolation between the k-points, spin-polarised): 42 s on 16 vCPUs (Intel Xeon).", "r²SCAN+U+rVV10 single point with independent-particle optics (12 atoms, 200 k-points, 1 k-point for the optics, 37 empty bands, spin-polarised): 44 s on 16 vCPUs (Intel Xeon).", "Together these used 45 vCPU-minutes."]}}